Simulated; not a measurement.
{"formula": "Hf8C4N3", "space_group": "C2/m", "property": "orbital make-up of the electronic states", "method": {"name": "r²SCAN, with Löwdin's projections of the states", "program": "our DFT code", "known_error": "In our tests on 61 crystals, our DFT code and VASP agreed within 0.05 eV on a centre and 1 point on a share nine times in ten, but another choice of orbitals often changes a share by 10 to 60% of itself, and typically moves a centre by 0.1 eV, or by 0.3 for an early metal's d and 0.7 for a metal's p."}, "notes": ["Our DFT code projects the states on free atoms' orbitals, made orthogonal by Löwdin's method, and our own script averages over energy, so counts and shares are approximate.", "A shell's centre is the mean energy of the middle 80% of its filled states, over all its element's atoms, and its marks are the means around their 10% and 90% points. Its count includes its share of the bonds, so a formally empty shell has one too.", "What a shell has below the lowest energy that is counted, as in the 2s bands of N, O and F, is left out, so its count can be short.", "Energies are from the Fermi level, and states are counted down to −12 eV. A shell may have gaps between its marks, so its centre is a mean and needn't be a level. Weight in a distant band can pull a mark far out, and the centre too.", "Densities of states are of both spins, and are converged to about 5%, except beside narrow peaks and in dips. Those at the Fermi level are averaged over about 0.1 eV, so beside a steep edge they take in its tail.", "The rest of the states lies in shells that aren't named, such as most elements' outer s, or in no orbital, as between the atoms. Most metals' empty p shells aren't projected on, so their neighbours' counts and shares take in part of that weight.", "These states are calculated without spin–orbit coupling, which would split Hf 5d."], "structure": {"cell": {"a": 9.159, "b": 9.18, "c": 6.481, "beta": 134.86}, "sites": [["Hf", "4g", 0, 0.2443, 0], ["Hf", "4h", 0, 0.2523, 0.5], ["Hf", "4i", 0.2441, 0, 0.4874], ["Hf", "4i", 0.2455, 0, -0.0001], ["C", "2a", 0, 0, 0], ["C", "2d", 0, 0.5, 0.5], ["C", "4e", 0.25, 0.25, 0], ["N", "2c", 0, 0, 0.5], ["N", "4f", 0.25, 0.25, 0.5]], "relaxed_in": "r²SCAN", "starting_structure": "a calculated one from the Alexandria database"}, "values": {"filled_shells": {"Hf 5d": {"electrons_per_atom": 2.6, "centre_eV": -3.73, "lower_mark_eV": -8.0, "upper_mark_eV": -0.8}, "C 2p": {"electrons_per_atom": 3.4, "centre_eV": -3.66, "lower_mark_eV": -5.6, "upper_mark_eV": -2.0}, "N 2p": {"electrons_per_atom": 4.1, "centre_eV": -5.07, "lower_mark_eV": -6.6, "upper_mark_eV": -3.3}}, "states_at_the_fermi_level_per_eV_per_atom": 0.21, "mean_states_per_eV_per_atom_in_ranges_from_the_fermi_level": {"−1.5 to 0 eV": 0.21, "−0.3 to 0 eV": 0.28, "0 to 0.3 eV": 0.18, "0 to 1.5 eV": 0.28}, "shares_at_the_fermi_level_percent": {"Hf 5d": 75, "C 2p": 12, "N 2p": 8, "the rest": 5}, "states_at_the_fermi_level_per_eV_per_atom_of_its_element": {"Hf 5d": 0.3, "C 2p": 0.095, "N 2p": 0.082}}, "ground_state": {"method": "r²SCAN", "program": "our DFT code", "energy_above_hull_meV_per_atom": 0, "magnetic_order": "none"}, "notes_on_the_results": {"notes": ["Within 1.5 eV of the Fermi level the density of states, per eV and atom and averaged over about 0.1 eV, is highest (0.38) at +0.90 eV. Within 1.5 eV of the Fermi level it is lowest (0.13) at −1.40 eV."]}, "run_times": {"this_property": ["Our DFT code, r²SCAN single point with density of states (15 atoms, 392 k-points, 2,366-point k-mesh for the density of states): 1.8 min on 16 vCPUs (AMD EPYC)."]}}